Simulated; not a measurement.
{"formula": "Ta2Nb3", "space_group": "Fmmm", "property": "orbital make-up of the electronic states", "method": {"name": "r²SCAN, with Löwdin's projections of the states", "program": "our DFT code", "known_error": "In our tests on 61 crystals, our DFT code and VASP agreed within 0.05 eV on a centre and 1 point on a share nine times in ten, but another choice of orbitals often changes a share by 10 to 60% of itself, and typically moves a centre by 0.1 eV, or by 0.3 for an early metal's d and 0.7 for a metal's p."}, "notes": ["Our DFT code projects the states on free atoms' orbitals, made orthogonal by Löwdin's method, and our own script averages over energy, so counts and shares are approximate.", "A shell's centre is the mean energy of the middle 80% of its filled states, over all its element's atoms, and its marks are the means around their 10% and 90% points. Its count includes its share of the bonds, so a formally empty shell has one too.", "Energies are from the Fermi level, and states are counted down to −17 eV. A shell may have gaps between its marks, so its centre is a mean and needn't be a level. Weight in a distant band can pull a mark far out, and the centre too.", "Densities of states are of both spins, and are converged to about 5%, except beside narrow peaks and in dips. Those at the Fermi level are averaged over about 0.1 eV, so beside a steep edge they take in its tail.", "The rest of the states lies in shells that aren't named, such as most elements' outer s, or in no orbital, as between the atoms. Most metals' empty p shells aren't projected on, so their neighbours' counts and shares take in part of that weight.", "These states are calculated without spin–orbit coupling, which would split Ta 5d."], "structure": {"cell": {"a": 3.305, "b": 4.662, "c": 23.418}, "sites": [["Ta", "8i", 0, 0, 0.2003], ["Nb", "4a", 0, 0, 0], ["Nb", "8i", 0, 0, 0.3996]], "relaxed_in": "r²SCAN", "starting_structure": "a calculated one, made by putting other elements into a structure from the Materials Project or the Crystallography Open Database and relaxing it with the learned potential PET-OMat"}, "values": {"filled_shells": {"Ta 5d": {"electrons_per_atom": 4.0, "centre_eV": -1.71, "lower_mark_eV": -3.7, "upper_mark_eV": -0.3}, "Nb 4d": {"electrons_per_atom": 4.3, "centre_eV": -1.64, "lower_mark_eV": -3.3, "upper_mark_eV": -0.3}}, "states_at_the_fermi_level_per_eV_per_atom": 1.34, "mean_states_per_eV_per_atom_in_ranges_from_the_fermi_level": {"−1.5 to 0 eV": 1.54, "−0.3 to 0 eV": 1.67, "0 to 0.3 eV": 1.12, "0 to 1.5 eV": 0.63}, "shares_at_the_fermi_level_percent": {"Nb 4d": 52, "Ta 5d": 33, "the rest": 15}, "states_at_the_fermi_level_per_eV_per_atom_of_its_element": {"Ta 5d": 1.11, "Nb 4d": 1.16}}, "ground_state": {"method": "r²SCAN", "program": "our DFT code", "energy_above_hull_meV_per_atom": 3, "magnetic_order": "none"}, "notes_on_the_results": {"notes": ["Within 1.5 eV of the Fermi level the density of states, per eV and atom and averaged over about 0.1 eV, is highest (2.18) at −1.45 eV. It stays above half of that from −1.68 to +0.18 eV. Within 1.5 eV of the Fermi level it is lowest (0.38) at +1.05 eV."]}, "run_times": {"this_property": ["Our DFT code, r²SCAN single point with density of states (5 atoms, 13×13×13 k-mesh, 24×24×24 k-mesh for the density of states): 42 s on 16 vCPUs (AMD EPYC)."]}}